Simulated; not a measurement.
{"formula": "La2MgPd3Sn4", "space_group": "P-4m2", "property": "Bader charges", "method": {"name": "r²SCAN, with Bader's analysis of the density", "program": "our DFT code", "known_error": "In our tests on over 100 crystals, our DFT code's and VASP's mean charges of an element differed by 0.01 e in the median, and by about 0.3 e at most, in perchlorates, where our DFT code's match a calculation with all the electrons."}, "notes": ["Sites are numbered by element in the order of the structure's list, and are given only where an element's atoms differ by 0.05 e or more.", "A Bader charge is not an oxidation state: in a salt it's usually smaller, and in an alloy it also counts how the atoms share the space.", "Our own script averages the atoms' charges, and gives any maximum of the density on a bond between two like atoms of a non-metal or metalloid to those atoms.", "Electrons between the atoms, as in an electride, count as an atom's unless the density has a maximum there.", "The values leave out spin–orbit coupling."], "structure": {"cell": {"a": 4.513, "c": 11.479}, "sites": [["La", "2g", 0, 0.5, 0.254], ["Mg", "1a", 0, 0, 0], ["Pd", "1b", 0.5, 0.5, 0], ["Pd", "2g", 0, 0.5, 0.6281], ["Sn", "1c", 0.5, 0.5, 0.5], ["Sn", "1d", 0, 0, 0.5], ["Sn", "2g", 0, 0.5, 0.8573]], "relaxed_in": "r²SCAN", "starting_structure": "a calculated one from the Alexandria database"}, "values": {"mean_charges_e": {"La": 1.56, "Mg": 1.52, "Pd": -1.04, "Sn": -0.38}, "charges_of_unlike_sites_e": {"Sn1": 0.17, "Sn2": 0.17, "Sn3": -0.93}, "mean_basin_volumes_Å3": {"La": 24.0, "Mg": 6.8, "Pd": 24.0, "Sn": 26.7}}, "ground_state": {"method": "r²SCAN", "program": "our DFT code", "energy_above_hull_meV_per_atom": 17, "magnetic_order": "none"}, "run_times": {"this_property": ["Our DFT code, r²SCAN single point with Bader charges (10 atoms, 384 k-points): 46 s on 4 vCPUs (AMD EPYC)."]}}